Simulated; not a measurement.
{"formula": "Sr2BiV3O11", "space_group": "P-1", "property": "point defect", "of": {"defect": "Mn on V's site", "site": ["V", "2i", 0.1392, 0.1114, 0.8351]}, "method": {"name": "r²SCAN supercell at one k-point, searched from several starting structures in PBEsol, relaxed in VASP, given its energies by single points in our DFT code, corrected for its size, and set against HSE06's band edges", "program": "VASP 6.6.1 for the supercells' structures, with our DFT code for their energies, our DFT code for the band edges and the permittivity, and pydefect 0.10.1 for the correction", "known_error": "Twenty-nine levels of Ti to Cu, nearly all in tetrahedral semiconductors, were 0.2 eV from measured ones on average, but both in gaps of over 3.5 eV were 0.8 too high; formation energies were 0.5 eV off for Schottky and Frenkel pairs, nearly all in halides, and a like calculation of neutral oxygen vacancies was 0.8 eV off. All those tests but the oxygen vacancies' had VASP's energies for the supercells, and not our DFT code's. The cells weren't relaxed again in our DFT code, which would usually change the energies only slightly. A capture's relaxation and emission peak are more sensitive to that."}, "notes": ["Where Mn has a partly filled d or f shell, its levels are less sure, since r²SCAN misplaces such a shell."], "caution": "Some of these results are doubtful; see the notes after them.", "structure": {"cell": {"a": 6.984, "b": 7.009, "c": 10.225, "alpha": 98.87, "beta": 95.76, "gamma": 92.54}, "sites": [["Sr", "2i", 0.147, 0.2543, 0.4761], ["Sr", "2i", 0.1583, 0.6079, 0.8646], ["Bi", "2i", 0.3468, 0.076, 0.1406], ["V", "2i", 0.1392, 0.1114, 0.8351], ["V", "2i", 0.3423, 0.7634, 0.5391], ["V", "2i", 0.3683, 0.5769, 0.237], ["O", "2i", 0.0451, 0.0578, 0.2327], ["O", "2i", 0.084, 0.2584, 0.9726], ["O", "2i", 0.1634, 0.4655, 0.2633], ["O", "2i", 0.1861, 0.9139, 0.489], ["O", "2i", 0.2002, 0.2576, 0.7301], ["O", "2i", 0.1998, 0.6041, 0.5986], ["O", "2i", 0.3276, 0.7493, 0.1375], ["O", "2i", 0.3285, 0.9719, 0.8927], ["O", "2i", 0.4686, 0.1264, 0.3506], ["O", "2i", 0.4734, 0.6596, 0.4055], ["O", "2i", 0.4926, 0.4026, 0.1561]], "relaxed_in": "r²SCAN", "starting_structure": "a calculated one from the Materials Project"}, "values": {"host_band_gap_eV": 4.05, "stable_charges": [2, 1, 0, -1, -2], "transition_levels": [{"charges": "+2/+1", "above_valence_band_eV": 0.96, "below_conduction_band_eV": 3.09}, {"charges": "+1/0", "above_valence_band_eV": 1.54, "below_conduction_band_eV": 2.51}, {"charges": "0/-1", "above_valence_band_eV": 2.95, "below_conduction_band_eV": 1.1}, {"charges": "-1/-2", "above_valence_band_eV": 3.15, "below_conduction_band_eV": 0.9}], "formation_energy_with_fermi_level_at_valence_band_top_eV": {"+2": -1.31, "+1": -0.35, "0": 1.19, "-1": 4.14, "-2": 7.29}, "formation_energy_with_fermi_level_in_mid_gap_eV": 1.19, "growth_for_these_energies": {"favours_the_defect": "most", "chemical_potentials_from_elements_at_0_K_eV": {"Mn": -3.83, "V": -6.45}, "in_equilibrium_with": ["O₂ gas at 1000 K and 1 bar", "solid Sr₂V₂O₇ from the Materials Project", "solid MnO₂ from the Materials Project", "solid SrBiVO₅ from OQMD"]}, "unpaired_electrons": {"+2": 0, "+1": 1, "0": 2, "-1": 3, "-2": 4}, "capture_of_a_carrier": {"charge_before": 1, "captures": "electron", "zero_phonon_line_eV": 2.51, "relaxation_energy_eV": 0.76, "mean_phonon_energy_meV": 75, "huang_rhys_factor": 10.2, "classical_barrier_to_nonradiative_capture_eV": 0.99, "emission_peak_if_radiative_eV": 1.74, "emission_width_at_300_K_eV": 0.6}}, "ground_state": {"method": "r²SCAN", "program": "our DFT code", "energy_above_hull_meV_per_atom": 0, "magnetic_order": "none"}, "notes_on_the_results": {"notes": ["Charges from +2 to −2 were calculated, in a supercell of 68 atoms whose images lie 9.7 Å apart. There, at one mean-value k-point, away from Γ, VASP relaxed 29 defect structures with PBEsol, and then, with r²SCAN, the best at each charge that the defect held. A relaxation stops, often at its first step in the second functional, once it is predicted to gain under 4 meV more in the first or 8 meV in the second, and that gain is counted. One that runs out of steps may have up to 50 meV left. The size correction (after Kumagai and Oba) uses a static permittivity of 12.8 to 20.0 by axis. Of three sites it is on the one that is lowest at a charge of +2, by 0.88 and 0.90 eV in PBEsol. Its other charges were started only there, and on another site its levels may differ.", "Aligned by the mean electrostatic potential, HSE06's valence-band top lies 0.52 eV below r²SCAN's, and its conduction-band bottom 0.50 eV above r²SCAN's, whose gap is 3.03 eV with the supercell's settings. These values leave out spin–orbit coupling, which narrows the ground state's gap by 0.09 eV. Unless it is said below, a deep level stays put while those edges move, so its depth changes by that edge's shift.", "The formation energies and levels are from single points in our DFT code with r²SCAN, at the same k-point, on the structures that VASP relaxed: the perfect cell's and the defect's at charges of +2, +1, 0, −1 and −2. The elements' energies are our DFT code's too, as the chemical potentials are. The structures, the spins, the orbitals that decide which states count and the relaxation that follows a capture are VASP's. So are r²SCAN's own gap and band edges above, and the energy by which the perfect crystal traps a carrier, which therefore compares only roughly with the energies here.", "At a charge of +2, it has 4 O at 1.60 to 1.65 Å, where V had 4 O at 1.67 to 1.78 Å. At a charge of +1, with one unpaired electron and 87% of the atoms' spin on one Mn, it has 4 O at 1.62 to 1.70 Å, where V had 4 O at 1.67 to 1.78 Å. At a charge of 0, with two unpaired electrons and 88% of the atoms' spin on one Mn, it has 4 O at 1.65 to 1.76 Å, where V had 4 O at 1.67 to 1.78 Å. At a charge of −1, with three unpaired electrons and 93% of the atoms' spin on one Mn, it has 4 O at 1.70 to 1.91 Å, where V had 4 O at 1.67 to 1.78 Å. At a charge of −2, with four unpaired electrons and 93% of the atoms' spin on one Mn, it has 4 O at 1.77 to 2.00 Å, where V had 4 O at 1.67 to 1.78 Å.", "At a charge of +1 the defect can capture an electron from the conduction-band bottom, which frees 2.51 eV. The atoms then move, by 2.8 amu^½ Å in mass-weighted distance, and give 0.76 eV to phonons, so the emission peaks at 1.74 eV. Of that relaxation, 0.33 eV is the correction for the cell's size, mostly for the ions' polarisation beyond it. The motion and its forces are only those within the cell. By the forces that set off that motion, the phonons' mean energy is 75 meV, and so the Huang–Rhys factor is 10. That makes the band 0.56 eV wide at half its height in the cold, and 0.60 eV at 300 K. The two states' parabolas cross 0.99 eV up, which is the classical barrier to capture without light. Any error in HSE06's gap passes into these energies. Stiff modes rule the phonons' mean energy, so the Huang–Rhys factor is a lower bound. This isn't the light of a transition within Mn's own d or f shells, which wasn't calculated. The electron is taken from its band's edge, though by this method it first traps itself in this crystal, by 0.73 eV, which would lower the zero-phonon line by as much. In our tests in GaN, this method's emission peaks were 0.15 to 0.9 eV too low.", "O₂ is taken as no richer than at 1000 K and 1 bar, and all else is at 0 K. With the Fermi level less than 0.65 eV above the valence-band top, or less than 0.40 eV below the conduction-band bottom, its energy is below zero, so it would form until it had pushed the Fermi level back.", "The charge −1 is stable by only 0.10 eV, which is within this method's error, so it may not be stable at all. Only the nearest neighbours are listed, so longer bonds may be left out. In such a compound of Bi and V, HSE06's gap may be too wide as well as too narrow, and the levels' depths err with it. The edges' error also passes into the formation energies of charged states, and of those with a shallow or localised carrier.", "The remaining notes are on the crystal's structure and ground state.", "Without spin–orbit coupling, a wide gap in r²SCAN of an oxide of Bi is typically within about 10% of the measured edge of absorption."]}, "run_times": {"this_property": ["Our DFT code, r²SCAN single point (34 atoms, 24 k-points): 10 s on 16 vCPUs (AMD EPYC).", "Our DFT code, HSE06 single point with band energies (34 atoms, 12 k-points, bands at 2 k-points): 3.6 min on 16 vCPUs (AMD EPYC).", "Our DFT code, r²SCAN single point with band energies (34 atoms, 40 k-points, bands at 4 k-points): 15 s on 16 vCPUs (AMD EPYC).", "Our DFT code, r²SCAN DFPT Γ-point phonons, permittivity and Born charges with their ground state (34 atoms, 24 k-points, further k-points of its own for the field's response): 2.3 min on 16 vCPUs (Intel Xeon).", "pydefect, finite-size charge corrections, 27 runs: 2 to 3 s each on 4 vCPUs (AMD EPYC), summing to 61 s.", "Our DFT code, r²SCAN single point, 6 runs (68 atoms, 1 k-point): from 41 s (spin-polarised, charged cell) to 1.7 min (spin-polarised) on 4 vCPUs (Intel Xeon), summing to 6.1 min.", "Its runs, timed or not, include those on the perfect crystal, and any on an element, but not those behind its hull of competing phases."]}}